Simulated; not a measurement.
{"step": "Ru(acac)2(CO)2* → Ru(acac)2(CO)* + CO*", "covered_by": "NH*, 10 in the cell, or 5.9 a nm²", "abbreviations": {"acac": "acetylacetonate, C5H7O2"}, "face": "Ru(10-15)", "about": "Part of a network of reactions for the thermal atomic layer deposition of Ru on itself. The slab was cut from the crystal at rev-vdW-DF2's lattice (a = 2.711, c = 4.276 Å), and is 7.2 Å thick, with its lowest 50% of atoms held. It has narrow (0001) terraces, between steps of both close-packed sorts. In rev-vdW-DF2's tests of this slab with Cl, CO and an adatom, a finer k-mesh than the energies' moved an energy of adsorption by up to 0.01 eV (0.6%), a wider cell (where the site was the same) by 0.01 eV (0.6%), and more held layers by 0.13 eV (7.0%), where the percentages are of those energies' mean size.", "method": "Plane-wave PAW DFT in our DFT code. rev-vdW-DF2 made the structures and vibrations, from starts that learned potentials proposed, and r²SCAN+rVV10, optB88-vdW and RPBE are single points on those structures. optB88-vdW is close kin to rev-vdW-DF2, so their agreement shows little. RPBE has no dispersion, so it binds large fragments too weakly, to the slab and to each other. A star marks what is adsorbed. Energies are electronic, with no zero-point energy unless they say so. PET-MAD ran with D3 dispersion. The slab is Ru100, with its lowest 50 atoms held, in a cell of 1.69 nm² by 27.5 Å, with a dipole correction. Its k-mesh is 2×2 shifted for structures and 2×2 shifted for energies, which are extrapolated from a Gaussian smearing of 0.2 eV. Each energy had a search for lower electronic states. rev-vdW-DF2's also tested for a magnet, and the other methods have spin only where it found one. In a bond or a structure the slab's atoms are marked (s) and the layer's (l), and z is from the slab's highest atom under the layer alone. Atoms count as bonded within 1.22 times the sum of their covalent radii plus 0.1 Å, and hollows of different stacking aren't told apart. Wavenumbers are with the slab held still, so by the reduced mass the stretch of a bond to one of its atoms is too low, by up to about half where that atom is much the lighter. The layer is held still too, so the stretch of a heavy atom's bond to one of its light atoms can be several times too low. The layer's copies are spectators, and whatever the equation names is added to them. Every structure has that same count, which stay whole on the slab but are arranged anew, and its energy is taken against the layer alone, as its own search arranged it, which needn't be the lowest way. What is added can squeeze the spectators into the rest of a small cell, which can cost more than on a wide face at this coverage. Only a metal atom that is added, bare or in a complex, may bond to spectators, and not if one of its ligands is their like. Any other bond to one counts as another species, and so as another step. Whether such a layer would form, or last at a process's temperature, isn't tested here. Each reactant and product is at its lowest found, in a cell of its own with the whole layer. But Ru(acac)2(CO)2* was sought by landing the free molecule, so a lower form may lie behind a barrier. A path may pass through such a form, and the values still count from the given one.", "the_layer_alone_in_rev-vdW-DF2": {"copies_by_their_bonds": {"N to 3 Ru": 8, "N to 4 Ru": 2}}, "search": "The learned potential PET-MAD began 18 scans and 40 guesses with the bonds half made, tried tops in 64 further arrangements of the spectators, and refined the lowest. DFT tried 4 of its lowest paths, and a lower one may exist. Moves between sites, of the spectators too, are taken to be faster than the step.", "known_errors": ["Against 15 barriers of small molecules on Ru, Rh, Ir and NiAl, derived from measurements (three are those of functionals that match molecular beams, one of them RPBE), the mean absolute error was 0.41 eV (46% of the mean size) in rev-vdW-DF2, 0.50 (55%) in r²SCAN+rVV10, 0.35 (39%) in optB88-vdW and 0.16 (18%) in RPBE. On average rev-vdW-DF2 put the 7 from the gas 0.56 eV (77%) too low, the 5 splittings on the surface 0.29 eV (31%) too low and the 3 recombinations 0.28 eV (22%) too high. In rev-vdW-DF2, 29 differences between them of over 0.2 eV (0.87 on average) were 58% off, and 86% had the right sign. So rev-vdW-DF2 missed our pass mark (0.2 eV and 25%, with differences under 50% off and 85% right in sign). RPBE met it. Trends between faces are barely tested. No measured case had a halogen, a precursor or a large ligand, or was on Mo or a silicide.", "In all 26 whole reactions that were checked against tabulated enthalpies (of metal halides, carbonyls and RuO₄), all four methods put the way from the gaseous precursor to the film too far uphill, by a mean 1.6 to 1.9 eV a molecule (47% to 57% of the mean size). Their spread doesn't show this error, and how it's shared among the steps is unknown.", "That check is of clean faces. Among spectators only two values were checked, water's binding among O on Ru and CO's barrier to burning among O on Rh (with 0.44 of a layer, against the measured 0.5), and the mean absolute error was 0.18 eV (20% of the mean size) in rev-vdW-DF2, 0.33 (37%) in r²SCAN+rVV10, 0.18 (21%) in optB88-vdW and 0.27 (30%) in RPBE. These are too few for a pass.", "A lower arrangement may exist. A fragment that is no step's reactant has seldom had such a start.", "Of 161 random states and tops on covered faces, a search twice as long from another seed found one lower by over 0.1 eV for 29 (18%), by 1.12 eV at most, and only a higher one for 25. It found one for 1 of the 2 that had none.", "In 14 random cases with no spin in the narrower cells, VASP's r²SCAN+rVV10 gave the saddles' heights over their two ends within 0.008 eV of this program's on average (1.0% of their mean size), and 0.04 eV at worst."], "outcome": "On the lowest proposed path DFT found no saddle, and its start relaxed straight to the products. The top is no stationary point: DFT relaxed it with its reacting coordinates held where PET-MAD's path was highest, and with springs on any other bond within the adsorbate that was about to part.", "top_above_the_reactants_eV": {"covered": {"rev-vdW-DF2": 0.37, "r²SCAN+rVV10": 0.27, "optB88-vdW": 0.32, "RPBE": 0.89, "range": "0.62 eV, 134% of their mean size (0.10 eV without RPBE)"}}, "top_above_the_free_molecule_eV": {"covered": {"rev-vdW-DF2": -1.86, "r²SCAN+rVV10": -2.54, "optB88-vdW": -2.06, "RPBE": 1.35, "range": "3.89 eV, 199% of their mean size (0.68 eV without RPBE)", "signs": "differ, but only by RPBE's"}}, "entrance": "PET-MAD pressed the molecule through the layer onto the slab and lifted it off in several ways, and DFT relaxed only the highest point of the lowest one or two, with the height of its centre held and springs that keep its bonds from stretching far, which can raise it. A point whose layer then moved by over 0.8 Å is passed over, so the easiest way in may be lower. It lay 2.8 Å from the slab, and at -0.38 eV against the free molecule in rev-vdW-DF2. So no clear barrier over the gas was seen, but the potential may hide one further in.", "rates": {"about": "By transition-state theory, at kT/h over the highest in free energy of the top and the two sides, with no tunnelling, diffusion or count of equivalent paths. Where two fragments meet, a constant is per site, and is to be multiplied by both coverages. The adsorbate's atoms vibrate harmonically on a rigid slab, with imaginary modes and those under 50 cm⁻¹ raised to that, which understates the entropy of what is loosely bound. They leave out the layer's own vibrations and the entropy of its arrangements. The products apart have no energy here, so no rise to them is counted.", "°C": [200, 300, 400], "forward": {"rev-vdW-DF2_zero_point_change_to_the_top_eV": -0.01, "rev-vdW-DF2_prefactor_over_the_top_at_300_°C_per_s": "2.5e+11", "log10_rate_constant_per_s": {"rev-vdW-DF2": [7.6, 8.2, 8.7], "r²SCAN+rVV10": [8.6, 9.1, 9.4], "optB88-vdW": [8.1, 8.7, 9.1], "RPBE": [2.1, 3.7, 4.8], "range": [6.5, 5.4, 4.6], "range_without_RPBE": [1.0, 0.9, 0.7]}}, "from_the_gas": {"about": "Of an ideal gas that is trapped at every collision, and then either leaves or takes this step, on 15 sites a nm². It assumes a free way to where the path begins, which may be a ready hole in the layer, so the real chance may be orders of magnitude lower.", "collisions_per_site_and_s_at_10_Pa": [4300.0, 3900.0, 3600.0], "log10_chance_per_collision_if_the_way_in_is_free": {"rev-vdW-DF2": [0.0, 0.0, 0.0], "r²SCAN+rVV10": [0.0, 0.0, 0.0], "optB88-vdW": [0.0, 0.0, 0.0], "RPBE": [-23.8, -21.3, -19.5], "range": [23.8, 21.3, 19.5], "range_without_RPBE": [0.0, 0.0, 0.0]}}}, "in_rev-vdW-DF2": {"apart": {"Ru(acac)2(CO)2*": "Ru to 1 Ru; C to 1 Ru (×2); O to 1 Ru (×2)"}, "along_the_path": {"top": {"eV_against_the_top_on_the_structures_mesh": 0.0, "parting_Ru1–C30_Å": 2.4, "bonded": "Ru to 2 Ru; O to 1 Ru (×3); C to 1 Ru (×3)"}, "after": {"eV_against_the_top_on_the_structures_mesh": -0.52, "parting_Ru1–C30_Å": 3.69, "bonded": "Ru to 2 Ru; O to 1 Ru (×3); C to 1 Ru (×2); C to 4 Ru"}}, "at_the_top": {"bonds_to_the_slab_Å": {"Ru1–Ru(s)": [2.85, 3.13], "O7–Ru(s)": [2.2], "C20–Ru(s)": [2.23], "O21–Ru(s)": [2.02], "C22–Ru(s)": [2.25], "C30–Ru(s)": [1.87], "O31–Ru(s)": [2.32]}, "own_bonds_Å": {"C2–C6": 1.5, "Ru1–O7": 2.07, "C6–O7": 1.3, "C6–C8": 1.4, "C8–C10": 1.41, "C10–C11": 1.51, "Ru1–O15": 2.07, "C10–O15": 1.28, "C16–C20": 1.51, "Ru1–O21": 2.12, "C20–O21": 1.38, "C20–C22": 1.44, "C22–C24": 1.44, "C24–C25": 1.5, "Ru1–O29": 2.06, "C24–O29": 1.28, "Ru1–C30": 2.4, "C30–O31": 1.21, "Ru1–C32": 1.84, "C32–O33": 1.16}, "bader_charge_e": -0.9, "bader_charges_e": {"Ru1": 1.18, "C2": -0.0, "C6": 0.67, "O7": -1.1, "C8": -0.05, "C10": 0.76, "C11": 0.02, "O15": -1.06, "C16": 0.03, "C20": 0.43, "O21": -1.04, "C22": -0.13, "C24": 0.77, "C25": -0.0, "O29": -1.07, "C30": 0.67, "O31": -1.15, "C32": 0.94, "O33": -1.12}, "work_function_eV": {"the_layer_alone": 3.76, "with_it": 3.39}, "wavenumbers_cm-1": "32 37 63 71 76 84 87 92 100 105 111 137 141 147 184 189 196 211 215 225 236 242 254 263 275 282 292 320 351 396 405 411 431 436 445 498 504 517 533 546 568 585 588 615 638 664 675 774 776 844 901 920 938 977 993 999 1003 1011 1012 1013 1014 1115 1189 1202 1247 1263 1337 1338 1342 1347 1368 1391 1393 1413 1415 1419 1420 1426 1428 1451 1460 1487 1522 1591 1942 2879 2892 2911 2922 2947 2954 2987 3001 3010 3025 3033 3041 3052 3108", "to_the_nearest_spectators_Å": ["H17–H(l) 1.99", "H27–N(l) 2.30", "O21–H(l) 2.46"], "structure_Å": "Ru1 0.00 0.00 2.18; C2 -4.26 0.95 2.46; H3 -4.63 0.43 1.56; H4 -4.16 2.01 2.16; H5 -4.98 0.85 3.28; C6 -2.91 0.43 2.85; O7 -1.98 0.59 1.96; C8 -2.71 -0.17 4.10; H9 -3.58 -0.21 4.75; C10 -1.54 -0.79 4.60; C11 -1.59 -1.46 5.95; H12 -1.31 -2.52 5.83; H13 -0.84 -1.00 6.61; H14 -2.58 -1.39 6.41; O15 -0.40 -0.85 4.02; C16 -1.51 -4.00 2.29; H17 -1.10 -4.99 2.53; H18 -2.33 -4.12 1.56; H19 -1.93 -3.58 3.22; C20 -0.45 -3.07 1.75; O21 -0.96 -1.80 1.61; C22 0.94 -3.26 2.07; H23 1.21 -4.25 2.44; C24 1.94 -2.26 2.32; C25 3.32 -2.75 2.66; H26 3.48 -3.77 2.31; H27 4.08 -2.08 2.23; H28 3.43 -2.72 3.76; O29 1.80 -0.99 2.37; C30 1.57 1.27 0.88; O31 2.47 1.75 1.52; C32 0.40 1.56 3.08; O33 0.51 2.51 3.74; Ru(s) 0.69 0.93 -0.74; Ru(s) -0.58 -1.28 -0.30; Ru(s) -1.90 1.21 -0.15; Ru(s) 0.61 -3.62 -0.13; Ru(s) 3.94 2.76 0.03; H(l) -0.54 -5.93 0.87; N(l) 5.81 -0.85 1.35; H(l) -3.24 -1.30 0.81"}}, "notes": ["On the clean face's lowest proposed path DFT found no saddle, as it only falls towards the products, so there is no top to compare.", "In RPBE the reactant lies above the free molecule at this structure, so barriers and rates from that state mean little there."], "doubts": ["Some of these results are doubtful; see the notes after them."], "notes_on_the_results": {"doubts": ["In rev-vdW-DF2 1 of 5 starts of Ru(acac)2(CO)2* on the clean face didn't stay as they were. The lowest of those became Ru(acac)2(CO)* + CO*, 0.40 eV below the given state, which may be short-lived."]}, "run_times": ["a search for a fragment's layers with the learned potential PET-MAD (170 atoms): 4,888 s on 16 vCPUs (AMD EPYC).", "anneals by molecular dynamics, and relaxations with a learned potential, and not DFT (120 atoms): 128 s on one shared H100.", "relaxations with a learned potential, and not DFT (120 atoms): 1 s on one shared H100.", "rev-vdW-DF2 relaxation of a slab in our DFT code, 5 runs (120 atoms): 163 to 548 s each on 16 vCPUs (AMD EPYC, Intel Xeon).", "rev-vdW-DF2 single point on a slab in our DFT code, with a search for lower electronic states, 4 runs (120 to 153 atoms): 82 to 843 s each on 16 vCPUs (AMD EPYC).", "a search for a fragment's poses with the learned potential PET-MAD (133 atoms): 3,093 s on 16 vCPUs (AMD EPYC).", "a search for a step's saddles with the learned potential PET-MAD, 2 runs (133 to 153 atoms): 4,057 to 5,880 s each on 16 vCPUs (Intel Xeon).", "a search for a fragment's poses among spectators with the learned potential PET-MAD (153 atoms): 2,351 s on 16 vCPUs (Intel Xeon).", "rev-vdW-DF2 search for a saddle and its ends in our DFT code, with the learned potential PET-MAD choosing the steps (153 atoms): 6,117 s on 16 vCPUs (Intel Xeon).", "r²SCAN+rVV10 single point on a slab in our DFT code, with a search for lower electronic states, 2 runs (120 to 153 atoms): 334 to 406 s each on 16 vCPUs (AMD EPYC).", "optB88-vdW single point on a slab in our DFT code, with a search for lower electronic states, 2 runs (120 to 153 atoms): 61 to 280 s each on 16 vCPUs (AMD EPYC, Intel Xeon).", "RPBE single point on a slab in our DFT code, with a search for lower electronic states, 2 runs (120 to 153 atoms): 97 s each on 16 vCPUs (AMD EPYC, Intel Xeon).", "rev-vdW-DF2 force constants of an adsorbate by finite differences in our DFT code, 6 runs (153 atoms): 1,316 to 4,551 s each on 16 vCPUs (AMD EPYC, Intel Xeon)."]}